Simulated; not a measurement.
{"formula": "Sr2Sn", "space_group": "Pnma", "property": "shifts of the vibrations at Γ with pressure", "method": {"name": "harmonic modes at Γ, from force constants by perturbation theory in r²SCAN, in cells with 2% less and more volume, with the shape and atoms relaxed", "program": "The DFT code, with our own scripts for the modes and their slopes", "known_error": "In our tests on 14 insulators without moments, half of 62 measured slopes, all under 10 cm⁻¹ per GPa, were met within 0.4, and nine in ten within 1.1."}, "notes": ["A Grüneisen parameter is −d ln ν/d ln V, and a slope is that times the frequency over the bulk modulus, both at zero pressure and 0 K.", "Under 50 cm⁻¹ neither a Grüneisen parameter nor a slope counts as a value, since a small error in the forces can change them much.", "In our tests, two codes' Grüneisen parameters differed by up to 0.15 for lines above 170 cm⁻¹, and mostly by up to 0.4 for those from 90 to 150, and none under 90 was compared. For a line near 90 cm⁻¹ that pressure softens fast, they were −5.9 and −4.4.", "Polar modes are taken at their transverse frequencies.", "The values leave out spin–orbit coupling."], "caution": "The crystal's structure or ground state is in some doubt; see the notes after the results.", "structure": {"cell": {"a": 8.462, "b": 5.377, "c": 10.102}, "sites": [["Sr", "4c", 0.0205, 0.25, 0.1793], ["Sr", "4c", 0.1544, 0.25, 0.5745], ["Sn", "4c", 0.2518, 0.25, 0.8941]], "relaxed_in": "r²SCAN", "starting_structure": "a measured one from the Crystallography Open Database"}, "values": {"highest_mode_slope_cm-1_per_GPa": 6.5, "highest_mode_gruneisen_parameter": 1.2, "least_gruneisen_parameter_of_modes_from_50_cm-1": 0.3, "modes": [{"frequency_cm-1": 48, "symmetry": "Au", "allowed_in": "neither Raman nor infrared", "gruneisen_parameter": null, "slope_cm-1_per_GPa": null, "kinetic_energy_and_motion": "Sn 54%, Sr 46%"}, {"frequency_cm-1": 52, "symmetry": "B1u", "allowed_in": "infrared", "gruneisen_parameter": 1.7, "slope_cm-1_per_GPa": 3.4, "kinetic_energy_and_motion": "Sr 62%, Sn 38%"}, {"frequency_cm-1": 57, "symmetry": "Ag", "allowed_in": "Raman", "gruneisen_parameter": 0.9, "slope_cm-1_per_GPa": 1.9, "kinetic_energy_and_motion": "Sr 52%, Sn 48%"}, {"frequency_cm-1": 60, "symmetry": "B3u", "allowed_in": "infrared", "gruneisen_parameter": 2.3, "slope_cm-1_per_GPa": 5.2, "kinetic_energy_and_motion": "Sr 79%, Sn 21%"}, {"frequency_cm-1": 63, "symmetry": "B1g", "allowed_in": "Raman", "gruneisen_parameter": 1.9, "slope_cm-1_per_GPa": 4.6, "kinetic_energy_and_motion": "Sr 73%, Sn 27%"}, {"frequency_cm-1": 66, "symmetry": "B3g", "allowed_in": "Raman", "gruneisen_parameter": 1.0, "slope_cm-1_per_GPa": 2.5, "kinetic_energy_and_motion": "Sn 62%, Sr 38%"}, {"frequency_cm-1": 68, "symmetry": "Ag", "allowed_in": "Raman", "gruneisen_parameter": 0.3, "slope_cm-1_per_GPa": 0.9, "kinetic_energy_and_motion": "Sr 93%"}, {"frequency_cm-1": 76, "symmetry": "B2g", "allowed_in": "Raman", "gruneisen_parameter": 1.3, "slope_cm-1_per_GPa": 3.9, "kinetic_energy_and_motion": "Sr 81%, Sn 19%"}, {"frequency_cm-1": 78, "symmetry": "Ag", "allowed_in": "Raman", "gruneisen_parameter": 0.7, "slope_cm-1_per_GPa": 2.0, "kinetic_energy_and_motion": "Sr 51%, Sn 49%"}, {"frequency_cm-1": 79, "symmetry": "Au", "allowed_in": "neither Raman nor infrared", "gruneisen_parameter": 1.7, "slope_cm-1_per_GPa": 5.2, "kinetic_energy_and_motion": "Sr 87%"}, {"frequency_cm-1": 83, "symmetry": "B3g", "allowed_in": "Raman", "gruneisen_parameter": 1.5, "slope_cm-1_per_GPa": 4.6, "kinetic_energy_and_motion": "Sr 87%"}, {"frequency_cm-1": 83, "symmetry": "B1g", "allowed_in": "Raman", "gruneisen_parameter": 0.7, "slope_cm-1_per_GPa": 2.3, "kinetic_energy_and_motion": "Sn 57%, Sr 43%"}, {"frequency_cm-1": 86, "symmetry": "B2g", "allowed_in": "Raman", "gruneisen_parameter": 0.7, "slope_cm-1_per_GPa": 2.4, "kinetic_energy_and_motion": "Sn 53%, Sr 47%"}, {"frequency_cm-1": 87, "symmetry": "Ag", "allowed_in": "Raman", "gruneisen_parameter": 1.2, "slope_cm-1_per_GPa": 4.0, "kinetic_energy_and_motion": "Sn 53%, Sr 47%"}, {"frequency_cm-1": 87, "symmetry": "B2u", "allowed_in": "infrared", "gruneisen_parameter": 2.2, "slope_cm-1_per_GPa": 7.4, "kinetic_energy_and_motion": "Sr 67%, Sn 33%"}, {"frequency_cm-1": 88, "symmetry": "B1u", "allowed_in": "infrared", "gruneisen_parameter": 1.2, "slope_cm-1_per_GPa": 4.2, "kinetic_energy_and_motion": "Sn 52%, Sr 48%"}, {"frequency_cm-1": 89, "symmetry": "B3u", "allowed_in": "infrared", "gruneisen_parameter": 1.4, "slope_cm-1_per_GPa": 4.9, "kinetic_energy_and_motion": "Sr 72%, Sn 28%"}, {"frequency_cm-1": 92, "symmetry": "B2g", "allowed_in": "Raman", "gruneisen_parameter": 1.1, "slope_cm-1_per_GPa": 3.7, "kinetic_energy_and_motion": "Sr 73%, Sn 27%"}, {"frequency_cm-1": 98, "symmetry": "B3u", "allowed_in": "infrared", "gruneisen_parameter": 0.7, "slope_cm-1_per_GPa": 2.5, "kinetic_energy_and_motion": "Sr 61%, Sn 39%"}, {"frequency_cm-1": 101, "symmetry": "B1u", "allowed_in": "infrared", "gruneisen_parameter": 1.2, "slope_cm-1_per_GPa": 4.6, "kinetic_energy_and_motion": "Sr 61%, Sn 39%"}, {"frequency_cm-1": 105, "symmetry": "B2g", "allowed_in": "Raman", "gruneisen_parameter": 1.1, "slope_cm-1_per_GPa": 4.2, "kinetic_energy_and_motion": "Sr 58%, Sn 42%"}, {"frequency_cm-1": 110, "symmetry": "B2g", "allowed_in": "Raman", "gruneisen_parameter": 1.0, "slope_cm-1_per_GPa": 4.2, "kinetic_energy_and_motion": "Sr 56%, Sn 44%"}, {"frequency_cm-1": 115, "symmetry": "B3u", "allowed_in": "infrared", "gruneisen_parameter": 1.5, "slope_cm-1_per_GPa": 6.6, "kinetic_energy_and_motion": "Sr 52%, Sn 48%"}, {"frequency_cm-1": 119, "symmetry": "Ag", "allowed_in": "Raman", "gruneisen_parameter": 1.0, "slope_cm-1_per_GPa": 4.5, "kinetic_energy_and_motion": "Sr 97%"}, {"frequency_cm-1": 125, "symmetry": "B1u", "allowed_in": "infrared", "gruneisen_parameter": 1.0, "slope_cm-1_per_GPa": 4.6, "kinetic_energy_and_motion": "Sr 100%"}, {"frequency_cm-1": 127, "symmetry": "Au", "allowed_in": "neither Raman nor infrared", "gruneisen_parameter": 1.6, "slope_cm-1_per_GPa": 7.5, "kinetic_energy_and_motion": "Sr 68%, Sn 32%"}, {"frequency_cm-1": 127, "symmetry": "B2u", "allowed_in": "infrared", "gruneisen_parameter": 1.4, "slope_cm-1_per_GPa": 6.8, "kinetic_energy_and_motion": "Sr 73%, Sn 27%"}, {"frequency_cm-1": 127, "symmetry": "B3u", "allowed_in": "infrared", "gruneisen_parameter": 0.8, "slope_cm-1_per_GPa": 4.0, "kinetic_energy_and_motion": "Sr 76%, Sn 24%"}, {"frequency_cm-1": 131, "symmetry": "B3g", "allowed_in": "Raman", "gruneisen_parameter": 1.4, "slope_cm-1_per_GPa": 7.0, "kinetic_energy_and_motion": "Sr 75%, Sn 25%"}, {"frequency_cm-1": 134, "symmetry": "Ag", "allowed_in": "Raman", "gruneisen_parameter": 1.5, "slope_cm-1_per_GPa": 7.8, "kinetic_energy_and_motion": "Sr 61%, Sn 39%"}, {"frequency_cm-1": 135, "symmetry": "B1u", "allowed_in": "infrared", "gruneisen_parameter": 1.5, "slope_cm-1_per_GPa": 7.5, "kinetic_energy_and_motion": "Sr 69%, Sn 31%"}, {"frequency_cm-1": 138, "symmetry": "B1g", "allowed_in": "Raman", "gruneisen_parameter": 1.5, "slope_cm-1_per_GPa": 7.9, "kinetic_energy_and_motion": "Sr 84%, Sn 16%"}, {"frequency_cm-1": 140, "symmetry": "B2g", "allowed_in": "Raman", "gruneisen_parameter": 1.2, "slope_cm-1_per_GPa": 6.5, "kinetic_energy_and_motion": "Sr 85%, Sn 15%"}], "bulk_modulus_GPa": 26, "percent_change_of_axes_for_1_percent_of_volume": {"a": 0.54, "b": 0.2, "c": 0.26}}, "ground_state": {"method": "r²SCAN", "program": "dft", "energy_above_hull_meV_per_atom": 0, "magnetic_order": "none"}, "notes_on_the_results": {"notes": ["A separate calculation of its harmonic spectrum, by frozen waves, found no imaginary mode at its own wavevectors.", "The remaining notes are on the crystal's structure and ground state.", "Learned potentials relaxed some other structures of this formula and put them higher, and DFT didn't calculate them, so one may still be lower.", "At its size, the gap in r²SCAN is typically 20 to 40% too narrow, by our tests, and can be under half the real one."]}, "run_times": {"this_property": ["r²SCAN relaxation in a fixed cell, 8 runs (12 atoms, 90 k-points): from 8 s (1 step) to 17 s (3 steps) on 16 vCPUs, summing to 1.7 min.", "r²SCAN DFPT Γ-point phonons with their ground state, 4 runs (12 atoms): from 54 s (90 k-points) to 7.2 min (320 k-points) on 16 vCPUs, summing to 16 min.", "Together these used 4.7 vCPU-hours."]}}